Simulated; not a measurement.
{"material": "amorphous Be₀.₈Si₀.₂O₁.₂ on monolayer WS₂", "family": "amorphous insulators on monolayer channels", "design": {"channel": "WS2", "host": "Be", "guest": "Si", "share": 0.2, "nitrogen": 0}, "what": "one periodic stack of amorphous Be₀.₈Si₀.₂O₁.₂ and monolayer WS₂, with two interfaces", "formula": "Be56W12H8O88S24Si14", "method": "A stack is periodic, with one perfect trigonal prismatic sheet of 12 formula units between the two faces of a film of the insulator. The film was melted and quenched alone by the learned potential PET-MAD, with every mass set to 25 u, and four hydrogens on each face, which extra anions balance (two H₂O in an oxide). Restraints kept it within 21 Å, the anions apart, and each hydrogen on an anion near its face. That potential, with D3's dispersion, laid the sheet on the film and set the stack's height. Then r²SCAN+rVV10 relaxed its atoms for up to about eight steps at Γ, and r²SCAN at one other k-point lined up the sheet and the film's middle by the potentials at their atoms. The insulator's edges are medians over 6 cells of the glass alone, which PET-MAD quenched and r²SCAN relaxed. They are from PBE0 with 1/ε∞ of exact exchange, in one snapshot of PET-MAD's zero-point and 300 K vibrations. The sheet is cut from the 2H crystal, as r²SCAN+rVV10 relaxes that. Its edges are the free sheet's in HSE06, each moved as spin–orbit coupling moves r²SCAN's. The code is our DFT code, but for the crystal, the spin–orbit shifts and the glass's ε∞, which are VASP's.", "check_against_measurements": {"summary": "This method failed its check, against 20 barriers for holes by photoemission on MoS₂ and WS₂ of one or more layers. A change of insulator was 1.31 eV off (root mean square), where 0.5 was allowed and predicting no change gives 1.28. The values were 1.0 eV off, and the worst, one each of TiO₂ and ZnO, 2.5 eV. Three changes of channel on silica were 0.95 eV off, against 0.57. Six conduction edges by internal photoemission were from 0.4 eV too low to 1.4 eV too high. These figures are from before hydrogen was tethered to the anions in the melt. The channel's gap, which the barrier for electrons subtracts, is unchecked, as are the density, the permittivity and the bonds.", "properties": {}}, "caveats": ["The barriers rest on the dipoles of the film's faces, which the potential and the assumed amount of hydrogen set, and the standard errors leave that out. The potential feels no long-range field, and nothing keeps a film unpolarised. So a stack's barriers are for the film's middle, between faces whose own can differ by 2 eV. An insulator that is grown on a sheet may meet it quite differently, and its screening of the sheet's gap isn't included.", "A stack has a gap if r²SCAN gives it over 0.3 eV at its one k-point. The others are averaged in, and the mean is unsound if they are the majority.", "By our own rule, a cell is partly crystallised if its cations' strongest Bragg peak is over half a perfect crystal's. Glassy ones have 0.15 to 0.4 of it, and some lie between.", "The hybrid's gaps of these glasses can miss those of real films by about 2 eV either way. Silica's is 9.9 eV against a measured 8.9 (Afanas'ev and Stesmans, 2000).", "The quick quench leaves defects in some films, such as molecules of water, or silicon with under four anions."], "this_stack": {"electron_barrier_ev": 2.853, "hole_barrier_ev": 3.412, "r2scan_gap_at_one_k_point_ev": 2.443}, "mean_of_all_stacks": {"electron_barrier_ev": 2.983, "hole_barrier_ev": 3.281, "percent_with_a_gap": 100.0}, "partly_crystallised": false, "strongest_bragg_peak_of_the_cations": 0.189, "closest_pair_across_without_hydrogen": {"atoms": "S–Be", "angstrom": 2.34}, "hydrogens_on_no_anion": 0, "oxygens_with_two_or_more_hydrogens": 0, "silicons_with_under_four_anions": 0, "quench_ps": 15.3, "structure_from_learned_potential": {"lattice_angstrom": [[10.97, 0.0, 0.0], [-5.485, 9.5, 0.0], [0.0, 0.0, 24.785]], "sites_fractional": [["W", 0.1554, 0.6569, 0.0711], ["S", 0.8227, 0.3258, 0.0082], ["S", 0.8216, 0.3227, 0.1337], ["W", 0.3228, 0.9908, 0.0699], ["S", 0.9885, 0.659, 0.0095], ["S", 0.9903, 0.6575, 0.1351], ["W", 0.1563, 0.1576, 0.0703], ["S", 0.8239, 0.8239, 0.0094], ["S", 0.8221, 0.8254, 0.1352], ["W", 0.3224, 0.4909, 0.0702], ["S", 0.9888, 0.1571, 0.0075], ["S", 0.99, 0.1584, 0.1336], ["W", 0.49, 0.8237, 0.0701], ["S", 0.1553, 0.4913, 0.0077], ["S", 0.1556, 0.4904, 0.1334], ["W", 0.4895, 0.3245, 0.0698], ["S", 0.1546, 0.9891, 0.0077], ["S", 0.1596, 0.9938, 0.134], ["W", 0.6562, 0.6575, 0.0716], ["S", 0.3227, 0.3247, 0.0069], ["S", 0.323, 0.3244, 0.1329], ["W", 0.8226, 0.9908, 0.0711], ["S", 0.4904, 0.657, 0.0075], ["S", 0.4882, 0.6574, 0.1334], ["W", 0.6562, 0.1568, 0.0698], ["S", 0.3215, 0.8219, 0.0073], ["S", 0.3243, 0.8254, 0.1331], ["W", 0.8224, 0.4913, 0.0717], ["S", 0.4895, 0.1571, 0.0066], ["S", 0.491, 0.1585, 0.1317], ["W", 0.9901, 0.825, 0.0726], ["S", 0.6574, 0.4924, 0.0079], ["S", 0.6538, 0.4889, 0.1341], ["W", 0.9892, 0.3243, 0.0705], ["S", 0.657, 0.99, 0.007], ["S", 0.6553, 0.9914, 0.1333], ["O", 0.3196, 0.8869, 0.7758], ["Be", 0.8669, 0.9827, 0.5797], ["O", 0.622, 0.0474, 0.4329], ["O", 0.0763, 0.4316, 0.5186], ["O", 0.8372, 0.4149, 0.3396], ["O", 0.3492, 0.8091, 0.425], ["Be", 0.4664, 0.9015, 0.5509], ["O", 0.5702, 0.198, 0.5043], ["O", 0.9179, 0.7299, 0.55], ["Be", 0.0908, 0.7718, 0.8697], ["Be", 0.1323, 0.2385, 0.7136], ["O", 0.085, 0.9078, 0.73], ["Be", 0.2164, 0.6912, 0.8979], ["O", 0.795, 0.8338, 0.8914], ["Be", 0.6625, 0.8333, 0.503], ["Si", 0.7268, 0.9982, 0.4033], ["Be", 0.2164, 0.4513, 0.5466], ["O", 0.9687, 0.5373, 0.5835], ["Be", 0.5415, 0.7417, 0.3112], ["Be", 0.3213, 0.4256, 0.2717], ["Si", 0.1834, 0.3917, 0.3834], ["Si", 0.3396, 0.4298, 0.6469], ["O", 0.6029, 0.2552, 0.7502], ["O", 0.1247, 0.8392, 0.3529], ["O", 0.3915, 0.1102, 0.8327], ["Be", 0.4919, 0.2243, 0.7962], ["Be", 0.8261, 0.7594, 0.6541], ["Be", 0.6322, 0.9893, 0.2889], ["O", 0.912, 0.6744, 0.6622], ["O", 0.6305, 0.688, 0.3389], ["O", 0.6971, 0.6468, 0.6122], ["Be", 0.1126, 0.2227, 0.8149], ["Be", 0.928, 0.0562, 0.4845], ["Be", 0.1434, 0.7408, 0.3136], ["O", 0.8152, 0.9557, 0.5224], ["O", 0.3076, 0.547, 0.2433], ["O", 0.1004, 0.7764, 0.4641], ["Be", 0.3307, 0.6946, 0.3868], ["O", 0.139, 0.0121, 0.4136], ["O", 0.7915, 0.1318, 0.8033], ["O", 0.0186, 0.3531, 0.3841], ["O", 0.7193, 0.6156, 0.828], ["O", 0.5993, 0.8599, 0.6335], ["Si", 0.2147, 0.5105, 0.8313], ["O", 0.5236, 0.8377, 0.5071], ["Si", 0.406, 0.2235, 0.285], ["O", 0.5045, 0.5766, 0.4345], ["O", 0.6095, 0.0461, 0.5735], ["Be", 0.3954, 0.0886, 0.5213], ["Be", 0.5697, 0.3674, 0.7363], ["Be", 0.3634, 0.419, 0.7683], ["O", 0.4841, 0.5827, 0.6598], ["O", 0.7221, 0.0014, 0.3406], ["O", 0.8683, 0.8845, 0.7867], ["Be", 0.647, 0.9901, 0.8102], ["O", 0.2173, 0.2843, 0.4155], ["O", 0.8736, 0.5269, 0.4854], ["Be", 0.1853, 0.0035, 0.3533], ["O", 0.7593, 0.6299, 0.419], ["O", 0.0505, 0.6289, 0.895], ["O", 0.0052, 0.1973, 0.8656], ["Be", 0.5761, 0.5318, 0.8056], ["Be", 0.6584, 0.1876, 0.5501], ["O", 0.5981, 0.8372, 0.2591], ["Si", 0.9226, 0.4154, 0.5225], ["O", 0.3934, 0.7003, 0.3318], ["O", 0.2142, 0.8233, 0.2592], ["Be", 0.5246, 0.5501, 0.5013], ["O", 0.5929, 0.445, 0.495], ["O", 0.041, 0.2285, 0.7597], ["O", 0.6162, 0.8564, 0.7776], ["Be", 0.6895, 0.2436, 0.7032], ["O", 0.6534, 0.3396, 0.4188], ["Be", 0.92, 0.034, 0.6624], ["O", 0.3351, 0.141, 0.6843], ["O", 0.3479, 0.1818, 0.478], ["Si", 0.6883, 0.0357, 0.6285], ["Be", 0.0685, 0.7747, 0.6915], ["O", 0.8913, 0.9015, 0.6248], ["Be", 0.7656, 0.7042, 0.5559], ["O", 0.0456, 0.4416, 0.8259], ["O", 0.0018, 0.8139, 0.838], ["O", 0.5602, 0.2648, 0.3136], ["Be", 0.6715, 0.2057, 0.4542], ["O", 0.4851, 0.9814, 0.2968], ["O", 0.2575, 0.8479, 0.8774], ["O", 0.8373, 0.2903, 0.4712], ["O", 0.848, 0.3337, 0.8828], ["Be", 0.5778, 0.5054, 0.636], ["O", 0.367, 0.0952, 0.5832], ["O", 0.2852, 0.3699, 0.7085], ["O", 0.7144, 0.7531, 0.6999], ["O", 0.1463, 0.0965, 0.8078], ["O", 0.1246, 0.6833, 0.7152], ["Be", 0.5082, 0.2869, 0.4784], ["Be", 0.6876, 0.3471, 0.3518], ["Si", 0.6454, 0.6834, 0.4018], ["Be", 0.2606, 0.5828, 0.3013], ["O", 0.2749, 0.1324, 0.3236], ["O", 0.4833, 0.3695, 0.7869], ["Be", 0.9862, 0.4602, 0.3453], ["Be", 0.8672, 0.4059, 0.6176], ["O", 0.082, 0.1203, 0.4981], ["O", 0.8299, 0.0207, 0.7119], ["Be", 0.2991, 0.9422, 0.6085], ["O", 0.4367, 0.3629, 0.621], ["Be", 0.5906, 0.6074, 0.7143], ["Be", 0.4788, 0.7244, 0.7624], ["O", 0.1602, 0.8966, 0.6416], ["O", 0.6537, 0.6919, 0.5181], ["O", 0.7022, 0.1448, 0.2558], ["Be", 0.3629, 0.9614, 0.2639], ["O", 0.4015, 0.7589, 0.7061], ["O", 0.2591, 0.5424, 0.4156], ["O", 0.8844, 0.1021, 0.4298], ["Be", 0.4808, 0.9103, 0.4622], ["O", 0.8005, 0.309, 0.568], ["Be", 0.6244, 0.7356, 0.6441], ["Si", 0.2711, 0.7421, 0.7435], ["Si", 0.1715, 0.0226, 0.6825], ["Be", 0.9237, 0.2604, 0.4302], ["O", 0.232, 0.4167, 0.3219], ["O", 0.3659, 0.8482, 0.6046], ["Be", 0.0376, 0.9387, 0.787], ["Be", 0.0989, 0.8522, 0.4129], ["O", 0.5316, 0.976, 0.8485], ["O", 0.1221, 0.5911, 0.3212], ["O", 0.0917, 0.1155, 0.6726], ["O", 0.6924, 0.8422, 0.4279], ["Be", 0.9525, 0.6634, 0.5985], ["O", 0.8544, 0.0965, 0.6146], ["Be", 0.9739, 0.6942, 0.5002], ["O", 0.8018, 0.3895, 0.6737], ["Be", 0.7991, 0.5247, 0.6837], ["Be", 0.3628, 0.5479, 0.4576], ["Si", 0.1965, 0.1518, 0.4528], ["Be", 0.8959, 0.2452, 0.8439], ["O", 0.4121, 0.1137, 0.2411], ["Be", 0.2595, 0.8261, 0.4677], ["Si", 0.3831, 0.9584, 0.8351], ["Be", 0.975, 0.4814, 0.871], ["O", 0.2969, 0.6396, 0.7863], ["O", 0.2245, 0.4261, 0.6086], ["O", 0.3569, 0.4982, 0.5145], ["Si", 0.8351, 0.7779, 0.8371], ["O", 0.272, 0.5924, 0.8876], ["Be", 0.8825, 0.129, 0.7567], ["Be", 0.3866, 0.1998, 0.627], ["Be", 0.4403, 0.8157, 0.6487], ["O", 0.6503, 0.1099, 0.6749], ["O", 0.3704, 0.9397, 0.5056], ["O", 0.4029, 0.3553, 0.2598], ["O", 0.2583, 0.391, 0.8173], ["Be", 0.5642, 0.1402, 0.2771], ["O", 0.4978, 0.5846, 0.7658], ["O", 0.6408, 0.4918, 0.6972], ["Si", 0.725, 0.4898, 0.4529], ["Be", 0.752, 0.8795, 0.744], ["H", 0.6807, 0.8398, 0.2449], ["H", 0.1928, 0.772, 0.2259], ["H", 0.379, 0.6167, 0.2203], ["H", 0.7904, 0.2221, 0.2677], ["H", 0.2345, 0.1054, 0.8213], ["H", 0.0465, 0.2295, 0.9006], ["H", 0.7842, 0.3013, 0.9126], ["H", 0.8459, 0.9351, 0.8946]]}, "structure_after_r2scan": {"lattice_angstrom": [[10.97, 0.0, 0.0], [-5.485, 9.5, 0.0], [0.0, 0.0, 24.785]], "sites_fractional": [["W", 0.0838, 0.5696, 0.0623], ["S", 0.7513, 0.2379, 0.0002], ["S", 0.7512, 0.2361, 0.1262], ["W", 0.2521, 0.9056, 0.0614], ["S", 0.9154, 0.5694, 0.0004], ["S", 0.9194, 0.5712, 0.1267], ["W", 0.0858, 0.0714, 0.0623], ["S", 0.7515, 0.7362, 0.0001], ["S", 0.7527, 0.7385, 0.1266], ["W", 0.2524, 0.4048, 0.0624], ["S", 0.9185, 0.0715, 0.9996], ["S", 0.9193, 0.0712, 0.1259], ["W", 0.4209, 0.7381, 0.0618], ["S", 0.0851, 0.4038, 0.999], ["S", 0.0857, 0.4047, 0.126], ["W", 0.4188, 0.2375, 0.0625], ["S", 0.0838, 0.9038, 0.9986], ["S", 0.0872, 0.9057, 0.1257], ["W", 0.5862, 0.5706, 0.0634], ["S", 0.2525, 0.2383, 0.9989], ["S", 0.2522, 0.2378, 0.1258], ["W", 0.7519, 0.9041, 0.0626], ["S", 0.421, 0.5704, 0.9992], ["S", 0.4196, 0.5718, 0.1254], ["W", 0.5846, 0.0698, 0.0622], ["S", 0.252, 0.7369, 0.9993], ["S", 0.2527, 0.7384, 0.1246], ["W", 0.7512, 0.4041, 0.0638], ["S", 0.4195, 0.0721, 0.9983], ["S", 0.4179, 0.0696, 0.1249], ["W", 0.9189, 0.7378, 0.0631], ["S", 0.5863, 0.4047, 0.9997], ["S", 0.5841, 0.4028, 0.1269], ["W", 0.9191, 0.2382, 0.0629], ["S", 0.5868, 0.9046, 0.9984], ["S", 0.5851, 0.9042, 0.1258], ["O", 0.336, 0.907, 0.7792], ["Be", 0.8838, 0.0013, 0.5817], ["O", 0.636, 0.0615, 0.4346], ["O", 0.0884, 0.4437, 0.5205], ["O", 0.8511, 0.4374, 0.3441], ["O", 0.3629, 0.8238, 0.4259], ["Be", 0.4802, 0.9183, 0.5522], ["O", 0.5834, 0.2135, 0.5051], ["O", 0.9313, 0.7457, 0.551], ["Be", 0.1087, 0.7942, 0.872], ["Be", 0.1494, 0.2586, 0.7159], ["O", 0.1004, 0.9269, 0.7311], ["Be", 0.2301, 0.7113, 0.9056], ["O", 0.8303, 0.8831, 0.8934], ["Be", 0.6747, 0.8481, 0.5058], ["Si", 0.743, 0.0149, 0.4051], ["Be", 0.2292, 0.4643, 0.5484], ["O", 0.9845, 0.555, 0.5846], ["Be", 0.5529, 0.7555, 0.3122], ["Be", 0.3241, 0.4358, 0.2709], ["Si", 0.1943, 0.4053, 0.3847], ["Si", 0.3566, 0.4483, 0.6494], ["O", 0.6193, 0.2753, 0.7525], ["O", 0.1385, 0.8569, 0.3531], ["O", 0.4103, 0.131, 0.836], ["Be", 0.5097, 0.2452, 0.7994], ["Be", 0.8433, 0.7793, 0.656], ["Be", 0.6486, 0.0101, 0.2926], ["O", 0.929, 0.6935, 0.6636], ["O", 0.6432, 0.703, 0.34], ["O", 0.7139, 0.6656, 0.6144], ["Be", 0.1299, 0.2453, 0.8166], ["Be", 0.942, 0.0708, 0.4869], ["Be", 0.1595, 0.7587, 0.3146], ["O", 0.8287, 0.9698, 0.5247], ["O", 0.3051, 0.5559, 0.2433], ["O", 0.1134, 0.7927, 0.4644], ["Be", 0.3426, 0.7084, 0.3876], ["O", 0.1516, 0.0288, 0.4141], ["O", 0.8081, 0.1508, 0.8057], ["O", 0.0302, 0.3686, 0.386], ["O", 0.7336, 0.6472, 0.8358], ["O", 0.6146, 0.8786, 0.6352], ["Si", 0.2309, 0.5328, 0.834], ["O", 0.5365, 0.8532, 0.5088], ["Si", 0.4207, 0.2425, 0.2841], ["O", 0.518, 0.5923, 0.4357], ["O", 0.6246, 0.0631, 0.5742], ["Be", 0.4097, 0.1058, 0.522], ["Be", 0.5906, 0.3917, 0.7408], ["Be", 0.3815, 0.4413, 0.7711], ["O", 0.5003, 0.6018, 0.6624], ["O", 0.7443, 0.0245, 0.3425], ["O", 0.8866, 0.9074, 0.7879], ["Be", 0.6638, 0.0092, 0.8132], ["O", 0.229, 0.2991, 0.4173], ["O", 0.8876, 0.5427, 0.4864], ["Be", 0.1991, 0.021, 0.3537], ["O", 0.7737, 0.6471, 0.4206], ["O", 0.0634, 0.6501, 0.8967], ["O", 0.0231, 0.2207, 0.8678], ["Be", 0.5937, 0.5575, 0.8108], ["Be", 0.6706, 0.2047, 0.5515], ["O", 0.614, 0.8578, 0.2624], ["Si", 0.9359, 0.4314, 0.5241], ["O", 0.4048, 0.7126, 0.3323], ["O", 0.2388, 0.8401, 0.261], ["Be", 0.5376, 0.5647, 0.5029], ["O", 0.6071, 0.4606, 0.4966], ["O", 0.0571, 0.2501, 0.7615], ["O", 0.6334, 0.8775, 0.7796], ["Be", 0.7038, 0.2628, 0.7045], ["O", 0.662, 0.355, 0.4202], ["Be", 0.9361, 0.0547, 0.6641], ["O", 0.3505, 0.1579, 0.6854], ["O", 0.3624, 0.1982, 0.4782], ["Si", 0.7032, 0.0546, 0.6296], ["Be", 0.0856, 0.7942, 0.6929], ["O", 0.9097, 0.922, 0.627], ["Be", 0.779, 0.7196, 0.5574], ["O", 0.0621, 0.4644, 0.8274], ["O", 0.0202, 0.8381, 0.8401], ["O", 0.5766, 0.2905, 0.3131], ["Be", 0.6839, 0.2189, 0.4558], ["O", 0.504, 0.0064, 0.3023], ["O", 0.2744, 0.8691, 0.881], ["O", 0.8492, 0.3055, 0.473], ["O", 0.8612, 0.3557, 0.8824], ["Be", 0.5954, 0.5251, 0.639], ["O", 0.3832, 0.1135, 0.5842], ["O", 0.3037, 0.3886, 0.7113], ["O", 0.7312, 0.7738, 0.7017], ["O", 0.1648, 0.1194, 0.8083], ["O", 0.1412, 0.7036, 0.7177], ["Be", 0.5237, 0.3033, 0.4774], ["Be", 0.6998, 0.3673, 0.3535], ["Si", 0.6589, 0.6994, 0.403], ["Be", 0.2694, 0.5955, 0.3028], ["O", 0.2917, 0.1484, 0.3235], ["O", 0.5047, 0.3935, 0.7913], ["Be", 0.999, 0.4784, 0.3486], ["Be", 0.8813, 0.4243, 0.619], ["O", 0.0964, 0.1339, 0.5004], ["O", 0.8456, 0.042, 0.7133], ["Be", 0.3144, 0.9603, 0.6096], ["O", 0.4552, 0.3822, 0.6237], ["Be", 0.6087, 0.6287, 0.7173], ["Be", 0.4959, 0.746, 0.7649], ["O", 0.1754, 0.9152, 0.6425], ["O", 0.6658, 0.7064, 0.5201], ["O", 0.7179, 0.1624, 0.2572], ["Be", 0.3833, 0.9823, 0.2674], ["O", 0.4182, 0.7808, 0.7085], ["O", 0.2718, 0.5564, 0.4166], ["O", 0.8995, 0.1184, 0.4327], ["Be", 0.4944, 0.9246, 0.4632], ["O", 0.8113, 0.3281, 0.5695], ["Be", 0.6399, 0.7547, 0.6463], ["Si", 0.2881, 0.7634, 0.7462], ["Si", 0.1865, 0.0415, 0.6836], ["Be", 0.9378, 0.2766, 0.4327], ["O", 0.2421, 0.4289, 0.3231], ["O", 0.3804, 0.8655, 0.6061], ["Be", 0.0554, 0.96, 0.7881], ["Be", 0.1108, 0.8684, 0.413], ["O", 0.5482, 0.9939, 0.8517], ["O", 0.1351, 0.6079, 0.324], ["O", 0.1078, 0.136, 0.6745], ["O", 0.707, 0.858, 0.4289], ["Be", 0.9688, 0.6819, 0.5998], ["O", 0.8697, 0.1157, 0.6157], ["Be", 0.9869, 0.7104, 0.5009], ["O", 0.8169, 0.409, 0.6752], ["Be", 0.8171, 0.545, 0.6861], ["Be", 0.3743, 0.5589, 0.4585], ["Si", 0.2098, 0.1669, 0.4543], ["Be", 0.912, 0.267, 0.8455], ["O", 0.4334, 0.1331, 0.2417], ["Be", 0.273, 0.8423, 0.4684], ["Si", 0.3998, 0.9778, 0.8387], ["Be", 0.9891, 0.5042, 0.8718], ["O", 0.3142, 0.6602, 0.7886], ["O", 0.2406, 0.4423, 0.6108], ["O", 0.3691, 0.5107, 0.5157], ["Si", 0.8559, 0.8091, 0.8409], ["O", 0.2841, 0.6112, 0.8909], ["Be", 0.8988, 0.1484, 0.7588], ["Be", 0.4035, 0.2183, 0.6284], ["Be", 0.4553, 0.834, 0.6505], ["O", 0.6636, 0.1296, 0.6753], ["O", 0.3832, 0.9559, 0.5066], ["O", 0.408, 0.3681, 0.2575], ["O", 0.2751, 0.4133, 0.8195], ["Be", 0.5821, 0.1628, 0.2784], ["O", 0.5156, 0.6062, 0.7685], ["O", 0.6599, 0.5142, 0.7008], ["Si", 0.7387, 0.5062, 0.4542], ["Be", 0.7688, 0.9008, 0.7457], ["H", 0.7004, 0.8629, 0.2512], ["H", 0.2275, 0.7851, 0.2292], ["H", 0.3737, 0.6238, 0.2191], ["H", 0.8088, 0.2396, 0.2666], ["H", 0.2508, 0.1269, 0.8236], ["H", 0.0684, 0.2584, 0.9018], ["H", 0.7871, 0.3185, 0.9087], ["H", 0.8865, 0.9853, 0.8929]]}, "definitions": "The barrier for holes is the channel's valence edge less the insulator's, and that for electrons is the insulator's conduction edge less the channel's. By our own rule, the glass's valence edge passes over one filled level for every 20 anions, which in oxides usually puts it 0.2 to 0.7 eV under the highest, and with nitrogen can put it further. Its conduction edge passes over up to as many empty levels that are spread over fewer than ten atoms.", "run_times": ["r²SCAN and HSE06 on the channel in our DFT code, 2 runs (3 to 12 atoms): 22 to 28 s each on 16 vCPUs (AMD EPYC, Intel Xeon).", "melt, quench and vibrations of the glass with PET-MAD, 6 runs (143 atoms): 2,353 to 3,556 s each on 4 vCPUs (AMD EPYC).", "r²SCAN relaxation of the glass in our DFT code, 6 runs (143 atoms): 131 to 321 s each on 16 vCPUs (AMD EPYC, Intel Xeon).", "levels of the glass in our DFT code, once with HSE06 and twice with dielectric-dependent PBE0, 6 runs (143 atoms): 154 to 404 s each on 16 vCPUs (AMD EPYC, Intel Xeon).", "melt and quench of the film with PET-MAD, 16 runs (166 atoms): 2,643 to 6,066 s each on 4 vCPUs (AMD EPYC).", "relaxation of the sheet on the film with PET-MAD and D3, 16 runs (202 atoms): 219 to 972 s each on 4 vCPUs (AMD EPYC, Intel Xeon).", "r²SCAN+rVV10 relaxation of the stack in our DFT code, 16 runs (202 atoms): 45 to 207 s each on 16 vCPUs (AMD EPYC, Intel Xeon)."]}